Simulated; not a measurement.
{"film": "organosilicate glass (SiCOH) with CH₂ as a quarter of its bridges", "guest": "Ru", "charge": "0", "method": "Plane-wave PAW DFT in our DFT code, at Γ, in fixed periodic cells with one added atom of the guest. Many starts were proposed by a learned potential, and r²SCAN found every structure here, with a cutoff of 330 eV, coarse grids and a held total spin. Energies are single points at those structures, with a free spin and the program's search for lower electronic states, in r²SCAN, r²SCAN+rVV10 and PBEsol at 570 eV, and in HSE06 and DD-PBE0 at 510 eV. (The cutoffs are smooth, and the program's warnings quote their upper ends, 10% higher.) Another method may prefer another site, spin or path than r²SCAN's. DD-PBE0 is PBE0 with 1/ε∞ of exact exchange, here 0.44. A full shell with a wide gap was tested for a magnetic state only in r²SCAN. There is no spin–orbit coupling, and no thermal or zero-point term. A cell's highest filled and lowest empty Kohn–Sham levels are given where they lie at the guest, shifted for its images, which can put them outside the gap.", "cells": "The film is modelled by 5 periodic cells, with no surface, which were chosen from 12 for a low energy and a wide gap. Each was built from chosen groups, with no dangling bond, by Wooten, Winer and Weaire's bond switching on our own rough springs, at a chosen 1.75 g/cm³, so its chemistry is assumed, and a deposited film has more defects. The learned potential PET-MAD-S 1.6 then relaxed each, with or without a brief anneal, and kept whichever of 50 or more local disturbances lowered it, and r²SCAN+rVV10 relaxed it to zero stress. This record uses 3 of them.", "check_against_measurements": "This film and charge haven't been checked. In the method's main check, which it missed, singly charged ions' barriers in SiO₂ and As₂Se₃ were about a quarter too low. Six looser comparisons were from 56% too low to 31% too high, and four disputed or doubtful measurements were missed by factors of 2 to 9.", "known_errors": "Cells' barriers scatter by a median 21% of their mean. A missed chain leaves a barrier too high, and a missed site too low. Searched twice as hard from another seed, 11 barriers under 2.8 eV moved by a mean of 7% (37% at worst). Higher ones are usually too high: 11 moved by a mean of 12% (39% at worst), mostly downwards. The RPA, at r²SCAN's structures, differed from 113 full shells' barriers by a mean of 4%, and VASP's r²SCAN from 14 barriers by 1%. In cells four times as large, 9 barriers at charge +1 moved by a mean of 1.4%, and 3 other saddles weren't found again. Real films have rarer and deeper traps, and other defects, than a few small cells do.", "film_alone": {"atoms_in_a_cell": {"Si": 32, "C": 16, "O": 48, "H": 32}, "density_g_per_cm3": 1.85, "r²SCAN_permittivity_at_Γ_as_a_median_of_three_cells": {"static": 3.51, "optical": 2.25}, "gap_at_Γ_eV": {"r²SCAN": 5.6, "r²SCAN+rVV10": 5.43, "PBEsol": 5.04, "HSE06": 6.34, "DD-PBE0": 8.67}}, "definitions": "A cell's barrier is the highest top on the lowest chain of hops found that takes the guest from its lowest site to a site at least 10 Å away, and counts from the lowest site. The search, in r²SCAN, pulled the guest from the low sites in many directions, ran elastic bands between some of them, converged the saddles that mattered, and relaxed to both sides of each. The other methods were run only at the first site and r²SCAN's one or two highest tops, so they can miss their own highest. It's that atom's own barrier, with no field and no other defect. The charge is the whole cell's, and the barrier has no correction for its images. The film's strain energy is that of its atoms as they stand, with the guest taken away, over the untouched film. Its lasting change compares the last site with the first, each emptied and relaxed. Two of the film's atoms count as bonded up to 0.33 Å over their covalent radii's sum, unless both are Si, Ge, B or P and they share two or more N, O or C neighbours. A bond is listed as broken or made only if their distance also changes by over 0.5 Å, and a metal's contacts with metals, Si or Ge aren't listed.", "this_charge's_mean_energy_over_the_stablest_at_mid-gap_eV": {"r²SCAN": 0.0, "HSE06": 0.0}, "mean_barrier_eV": {"r²SCAN": 1.71, "r²SCAN+rVV10": 1.74, "PBEsol": 1.72, "HSE06": 1.62, "DD-PBE0": 1.58}, "methods_spread_percent_of_r²SCAN's": 9, "methods_agree_on_the_cells'_order": true, "rates": {"about": "log₁₀ of the rate a second of such a move, from each method's mean barrier, with an assumed prefactor of 10¹³ a second, no field, and the film and the charge unchanged. An error of 0.2 eV is 1.5 powers of ten at 400 °C.", "100 °C": {"r²SCAN": -10.1, "r²SCAN+rVV10": -10.5, "PBEsol": -10.2, "HSE06": -8.9, "DD-PBE0": -8.3, "r²SCAN's_slowest_and_fastest_cells": [-19.3, -3.6]}, "400 °C": {"r²SCAN": 0.2, "r²SCAN+rVV10": 0.0, "PBEsol": 0.1, "HSE06": 0.9, "DD-PBE0": 1.2, "r²SCAN's_slowest_and_fastest_cells": [-4.9, 3.8]}}, "by_cell": {"cell 1": {"search": "8 paths that a learned potential proposed, 1165 pulls (305 of them drawing together atoms of the film that had lost a bond) and 28 bands met 536 sites and 86 converged saddles, in 48,912 force calls, of which the last 8,801 gained little or nothing.", "barrier_eV": {"r²SCAN": 2.39, "r²SCAN+rVV10": 2.45, "PBEsol": 2.49, "HSE06": 2.2, "DD-PBE0": 2.04}, "r²SCAN": {"lowest_site": {"film's_bonds_changed": {"broken": {"Si–C": 2}}, "neighbours_Å": "C 1.82, Si 2.23, Si 2.30, O 2.47", "guest's_Bader_charge_e": -0.48, "cell's_moment_μB": 0, "highest_filled_level": {"over_the_film's_valence_edge_eV": 1.79, "share_on_the_guest": 0.76}, "lowest_empty_level": {"over_the_film's_valence_edge_eV": 3.81, "share_on_the_guest": 0.45}, "film's_strain_energy_eV": 7.59, "atoms_within_3.6_Å_of_the_guest_xyz": "C 1.40 -0.61 -0.99; Si 0.96 2.00 0.24; Si -0.70 0.51 -2.13; O -1.66 0.58 1.73; H 1.45 -1.66 -1.33; H 2.27 -0.05 -1.37; O 0.79 0.29 2.63; O 0.10 2.73 1.47; O -0.23 -2.45 1.92; H 0.11 -3.08 -0.93; O -1.35 -0.84 -2.84; Si -0.75 0.54 3.14; O -1.93 1.61 -2.18; C 2.64 1.76 1.05; O 0.43 1.07 -3.20; O 1.05 3.19 -0.91; H 3.32 1.19 0.42"}, "highest_top": {"distance_from_the_lowest_site_Å": 9.2, "film's_bonds_changed_since_then": {"broken": {"C–H": 5}, "made": {"Si–C": 2, "C–H": 4}}, "neighbours_Å": "H 1.54, H 1.64, H 2.08, C 2.08", "guest's_Bader_charge_e": 0.52, "cell's_moment_μB": 0.0, "guest's_Hirshfeld_moment_μB": 0.02, "highest_filled_level": {"over_the_film's_valence_edge_eV": 1.75, "share_on_the_guest": 0.65}, "lowest_empty_level": {"over_the_film's_valence_edge_eV": 3.19, "share_on_the_guest": 0.58}, "film's_strain_energy_eV": 6.49, "atoms_within_3.6_Å_of_the_guest_xyz": "H -0.86 -1.28 -0.12; H -1.17 1.13 -0.25; H 1.68 -0.63 -1.05; C 0.91 -0.33 -1.84; C -1.85 1.01 0.88; H -2.79 0.78 0.35; H 2.78 -1.29 0.79; Si 1.45 1.30 -2.54; O 1.84 2.32 -1.33; Si -2.22 -0.12 2.36; O -0.95 -0.66 3.22"}, "hops": [{"top_eV": 1.8, "neighbours_at_the_top_Å": "H 1.70, C 1.90, O 2.22, Si 2.27, Si 2.36", "next_site_eV": 0.87, "neighbours_there_Å": "H 1.55, C 2.09, O 2.16, O 2.28, O 2.56", "guest_moves_Å": 1.0, "film's_largest_move_Å": 1.7, "lesser_sites_passed": 2}, {"top_eV": 2.18, "neighbours_at_the_top_Å": "H 1.55, H 1.70, H 1.79, C 1.91", "next_site_eV": 1.21, "neighbours_there_Å": "H 1.55, H 1.77, H 1.91, H 1.98, C 2.18, Si 2.71", "guest_moves_Å": 1.6, "film's_largest_move_Å": 2.8, "lesser_sites_passed": 2}, {"top_eV": 2.36, "neighbours_at_the_top_Å": "H 1.64, H 1.80, O 2.31, O 2.34", "next_site_eV": 1.19, "neighbours_there_Å": "H 1.57, H 1.59, C 2.09, C 2.15, O 2.20", "guest_moves_Å": 2.1, "film's_largest_move_Å": 3.7, "lesser_sites_passed": 8}, {"top_eV": 1.41, "top_is": "the highest point of a pull or a band, as no saddle converged", "neighbours_at_the_top_Å": "H 1.56, C 2.06, O 2.44", "neighbours_there_Å": "H 1.54, H 1.56, C 2.11, C 2.14, O 2.33, O 2.47, Si 2.52", "guest_moves_Å": 1.3, "film's_largest_move_Å": 2.6, "lesser_sites_passed": 3}, {"top_eV": 0.99, "top_is": "the highest point of a pull or a band, as no saddle converged", "neighbours_at_the_top_Å": "H 1.59, C 2.06, O 2.51, O 2.52", "next_site_eV": 0.91, "neighbours_there_Å": "H 1.54, H 1.92, C 2.10, O 2.17", "guest_moves_Å": 4.1, "film's_largest_move_Å": 2.9, "lesser_sites_passed": 6}, {"top_eV": 2.39, "neighbours_at_the_top_Å": "H 1.54, H 1.64, H 2.08, C 2.08", "neighbours_there_Å": "H 1.55, H 1.58, C 1.80, H 1.95", "guest_moves_Å": 3.2, "film's_largest_move_Å": 3.3, "lesser_sites_passed": 15}], "film's_bonds_changed_at_the_end": {"broken": {"C–H": 6}, "made": {"Si–C": 2, "C–H": 4}}, "lasting_change_in_the_film_eV": 0.0}}, "cell 2": {"search": "256 pulls and 22 bands met 128 sites and 20 converged saddles, in 10,715 force calls, of which the last 4,058 gained little or nothing.", "barrier_eV": {"r²SCAN": 1.52, "r²SCAN+rVV10": 1.51, "PBEsol": 1.55, "HSE06": 1.47, "DD-PBE0": 1.37}, "r²SCAN": {"lowest_site": {"film's_bonds_changed": {"broken": {"Si–C": 1}}, "neighbours_Å": "C 2.04, Si 2.25, O 2.62", "guest's_Bader_charge_e": 0.03, "cell's_moment_μB": 2.0, "guest's_Hirshfeld_moment_μB": 1.87, "highest_filled_level": {"over_the_film's_valence_edge_eV": 2.18, "share_on_the_guest": 0.79}, "lowest_empty_level": {"over_the_film's_valence_edge_eV": 3.57, "share_on_the_guest": 0.8}, "film's_strain_energy_eV": 4.23}, "highest_top": {"distance_from_the_lowest_site_Å": 2.3, "film's_bonds_changed_since_then": {"made": {"Si–C": 1}}, "neighbours_Å": "H 2.05, H 2.06, O 2.36, Si 2.62", "guest's_Bader_charge_e": 0.18, "cell's_moment_μB": 2.0, "guest's_Hirshfeld_moment_μB": 1.84, "highest_filled_level": {"over_the_film's_valence_edge_eV": 3.35, "share_on_the_guest": 0.83}, "film's_strain_energy_eV": 0.42}, "hops": [{"top_eV": 1.52, "neighbours_at_the_top_Å": "H 2.05, H 2.06, O 2.36, Si 2.62", "next_site_eV": 0.14, "neighbours_there_Å": "C 2.03, Si 2.26, O 2.45", "guest_moves_Å": 4.4, "film's_largest_move_Å": 2.8, "lesser_sites_passed": 3}, {"top_eV": 0.73, "top_is": "the highest point of a pull or a band, as no saddle converged", "neighbours_at_the_top_Å": "C 2.04, Si 2.27, O 2.29, O 2.61, O 2.65", "next_site_eV": 0.25, "neighbours_there_Å": "C 2.03, Si 2.22, O 2.44", "guest_moves_Å": 1.0, "film's_largest_move_Å": 3.4}, {"top_eV": 1.43, "neighbours_at_the_top_Å": "C 2.25, H 2.37, Si 2.37, Si 2.53, O 2.63, O 2.65, O 2.71", "next_site_eV": 0.29, "neighbours_there_Å": "C 2.08, H 2.10, Si 2.22", "guest_moves_Å": 1.5, "film's_largest_move_Å": 2.6}, {"top_eV": 0.98, "neighbours_at_the_top_Å": "H 2.04, H 2.10, Si 2.21, H 2.21, O 2.56", "next_site_eV": 0.73, "neighbours_there_Å": "C 2.06, H 2.09, H 2.16, Si 2.24, O 2.57", "guest_moves_Å": 0.8, "film's_largest_move_Å": 0.9}, {"top_eV": 1.31, "neighbours_at_the_top_Å": "H 1.78, O 2.23, Si 2.55", "next_site_eV": 0.39, "neighbours_there_Å": "H 1.88, C 2.03, Si 2.31, H 2.32", "guest_moves_Å": 3.5, "film's_largest_move_Å": 2.4, "lesser_sites_passed": 3}, {"top_eV": 1.37, "neighbours_at_the_top_Å": "H 2.03, Si 2.28, O 2.50, O 2.54", "next_site_eV": 0.47, "neighbours_there_Å": "H 1.58, H 2.00, C 2.06", "guest_moves_Å": 2.4, "film's_largest_move_Å": 2.3, "lesser_sites_passed": 2}], "film's_bonds_changed_at_the_end": {"broken": {"C–H": 1}, "made": {"Si–C": 1}}, "lasting_change_in_the_film_eV": 0.0}}, "cell 3": {"search": "6 paths that a learned potential proposed, 167 pulls (13 of them drawing together atoms of the film that had lost a bond) and 18 bands met 126 sites and 24 converged saddles, in 8,408 force calls, of which the last 3,994 gained little or nothing.", "barrier_eV": {"r²SCAN": 1.23, "r²SCAN+rVV10": 1.26, "PBEsol": 1.14, "HSE06": 1.19, "DD-PBE0": 1.33}, "r²SCAN": {"lowest_site": {"film's_bonds_changed": {"broken": {"C–H": 1}}, "neighbours_Å": "H 1.59, H 1.91, C 2.06, O 2.29", "guest's_Bader_charge_e": 0.62, "cell's_moment_μB": 2.0, "guest's_Hirshfeld_moment_μB": 1.83, "highest_filled_level": {"over_the_film's_valence_edge_eV": 2.27, "share_on_the_guest": 0.72}, "lowest_empty_level": {"over_the_film's_valence_edge_eV": 3.64, "share_on_the_guest": 0.74}, "film's_strain_energy_eV": 4.72, "atoms_within_3.6_Å_of_the_guest_xyz": "H -0.86 1.33 -0.21; H -0.48 -0.19 -1.84; C 0.27 0.68 1.93; O 0.99 -2.04 0.33; C -0.48 -1.32 -2.05; H 0.11 1.76 2.02; Si 0.66 -2.52 -1.22; Si -1.16 -0.08 2.78; O -1.43 -1.68 2.39; Si 1.99 0.47 2.59; H -0.17 -1.27 -3.11; H -2.39 -2.46 0.39; H -2.71 1.45 1.65; Si 1.83 -2.55 1.68; Si -2.28 -1.90 -2.02"}, "highest_top": {"distance_from_the_lowest_site_Å": 7.9, "film's_bonds_changed_since_then": {"made": {"C–H": 1}}, "neighbours_Å": "H 1.83, H 2.07, C 2.15, H 2.25, Si 2.45", "guest's_Bader_charge_e": 0.17, "cell's_moment_μB": 2.0, "guest's_Hirshfeld_moment_μB": 1.8, "highest_filled_level": {"over_the_film's_valence_edge_eV": 2.37, "share_on_the_guest": 0.81}, "lowest_empty_level": {"over_the_film's_valence_edge_eV": 3.85, "share_on_the_guest": 0.65}, "film's_strain_energy_eV": 1.27}, "hops": [{"neighbours_at_the_top_Å": "H 1.80, H 2.08, Si 2.47", "neighbours_there_Å": "H 1.79, O 2.28", "guest_moves_Å": 3.0, "film's_largest_move_Å": 1.8, "lesser_sites_passed": 3}, {"neighbours_at_the_top_Å": "H 1.63, H 2.03, O 2.65", "neighbours_there_Å": "H 1.59, C 2.08, H 2.20, O 2.56", "guest_moves_Å": 1.5, "film's_largest_move_Å": 1.6, "lesser_sites_passed": 1}, {"neighbours_at_the_top_Å": "H 1.58, C 2.04", "neighbours_there_Å": "H 1.58, C 2.03, O 2.31", "guest_moves_Å": 2.4, "film's_largest_move_Å": 1.0}, {"neighbours_at_the_top_Å": "H 1.91, H 1.99, Si 2.38", "neighbours_there_Å": "C 1.99, Si 2.27", "guest_moves_Å": 2.6, "film's_largest_move_Å": 2.1, "lesser_sites_passed": 3}, {"neighbours_at_the_top_Å": "H 1.83, H 2.07, C 2.15, H 2.25, Si 2.45", "neighbours_there_Å": "H 1.91, H 1.95, H 2.08, H 2.13, Si 2.58", "guest_moves_Å": 1.9, "film's_largest_move_Å": 2.0}, {"neighbours_at_the_top_Å": "H 1.61, H 1.93", "neighbours_there_Å": "H 1.58, C 2.04", "guest_moves_Å": 2.7, "film's_largest_move_Å": 1.4, "lesser_sites_passed": 4}], "film's_bonds_changed_at_the_end": {"broken": {"C–H": 1}, "made": {"C–H": 1}}, "lasting_change_in_the_film_eV": 0.0}}}, "doubts": ["Some of these results are doubtful; see the notes after them."], "notes_on_the_results": {"doubts": ["In cell 1 the single points put the barrier far from the search's own, so an electronic state probably differs.", "In cell 1 a clearly lower chain goes 9.5 Å, so the barrier depends much on the distance that is asked.", "In the single step over the highest top in cell 1, one of the film's atoms moves 3.0 Å, and the guest only 0.4 Å. That may be what frees the guest, or a lower chain may avoid it."]}, "run_times": ["further relaxations at one charge, in r²SCAN at the searches' cutoff, in our DFT code, 3 runs (129 atoms): 137 to 265 s each on one H200.", "a stretch of the search for hops, in r²SCAN at the searches' cutoff, in our DFT code, 5 runs (129 atoms): 501 to 3,548 s each on one H200.", "searches for saddles and their ends with a learned potential, and not DFT, 4 runs (129 atoms): 514 to 667 s each on one shared H100.", "saddles from proposed paths, in r²SCAN at the searches' cutoff, in our DFT code, 2 runs (129 atoms): 330 to 427 s each on one H200.", "a stretch of the search for hops, in r²SCAN at the searches' cutoff, in our DFT code (129 atoms): 2,687 s on one H100.", "bands that could complete a lower chain, in r²SCAN at the searches' cutoff, in our DFT code, 3 runs (129 atoms): 76 to 264 s each on one H100.", "single points in r²SCAN, with the search for lower states, in our DFT code, 9 runs (128 to 129 atoms): 281 to 2,928 s each on 8 vCPUs (AMD EPYC, Intel Xeon).", "single points in r²SCAN, then r²SCAN+rVV10, then PBEsol, with the search for lower states, in our DFT code, 9 runs (129 atoms): 222 to 1,474 s each on 8 vCPUs (AMD EPYC, Intel Xeon).", "single points in HSE06, then DD-PBE0, with the search for lower states, in our DFT code, 7 runs (129 atoms): 37 to 71 s each on one H200.", "single points in HSE06, then DD-PBE0, with the search for lower states, in our DFT code, 2 runs (129 atoms): 49 to 77 s each on one H100.", "relaxations of the film with the guest taken out, in r²SCAN at the searches' cutoff, in our DFT code, 3 runs (128 atoms): 228 to 745 s each on 4 vCPUs (AMD EPYC, Intel Xeon)."]}